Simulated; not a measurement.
{"formula": "B2CS", "space_group": "I-42d", "property": "point defect", "of": {"defect": "Be on B's site"}, "method": {"name": "r²SCAN supercell at one k-point, searched from several starting structures in PBEsol, corrected for its size, and set against HSE06's band edges", "program": "VASP 6.6.1, with our DFT code for the band edges and the permittivity, and pydefect 0.10.1 for the correction", "known_error": "Twenty-four acceptors' levels were 0.26 eV from measured ones on average, and mostly too deep; formation energies were 0.5 eV off for Schottky and Frenkel pairs, nearly all in halides, and a like calculation of neutral oxygen vacancies was 0.8 eV off."}, "notes": ["Charges from +1 to −1 were calculated, in a supercell of 96 atoms whose images lie 9.7 Å apart. There, at one mean-value k-point, away from Γ, VASP relaxed nine defect structures with PBEsol, and then, with r²SCAN, the best at each charge that the defect held. A relaxation stops, often at its first step in the second functional, once it is predicted to gain under 4 meV more in the first or 8 meV in the second, and that gain is counted. One that runs out of steps may have up to 50 meV left. The size correction (after Kumagai and Oba) uses a static permittivity of 8.2 to 9.3 by axis.", "Only the nearest neighbours are listed, so longer bonds may be left out.", "The remaining notes are on the crystal's structure and ground state.", "The gap in r²SCAN is typically 20 to 30% too narrow, by our tests."], "caution": "Some of these results are doubtful; see the notes after them.", "structure": {"cell": {"a": 4.149, "c": 8.201}, "sites": [["B", "8d", 0.1853, 0.25, 0.125], ["C", "4a", 0, 0, 0], ["S", "4b", 0, 0, 0.5]], "relaxed_in": "r²SCAN", "starting_structure": "a calculated one from the Alexandria database"}, "values": {"host_band_gap_eV": 2.22, "stable_charges": [0, -1], "transition_levels": [{"charges": "0/-1", "above_valence_band_eV": 0.07, "below_conduction_band_eV": 2.15, "kind": "shallow acceptor"}], "formation_energy_with_fermi_level_at_valence_band_top_eV": {"0": 2.95, "-1": 3.02}, "formation_energy_with_fermi_level_in_mid_gap_eV": 1.91, "growth_for_these_energies": {"favours_the_defect": "most", "chemical_potentials_from_elements_at_0_K_eV": {"Be": -1.73, "B": -0.24}, "in_equilibrium_with": ["the phases into which the crystal would decompose, in its place", "solid BS from our own calculations", "solid BeS from the Materials Project"]}}, "ground_state": {"method": "r²SCAN", "program": "our DFT code", "energy_above_hull_meV_per_atom": 75, "magnetic_order": "none"}, "notes_on_the_results": {"notes": ["Aligned by the mean electrostatic potential, HSE06's valence-band top lies 0.47 eV below r²SCAN's, and its conduction-band bottom 0.12 eV above r²SCAN's, whose gap is 1.63 eV with the supercell's settings. Unless it is said below, a deep level stays put while those edges move, so its depth changes by that edge's shift.", "The level (0/−1) is shallow: no deeper state of its hole was found by a search that began in PBEsol, and a hydrogen-like model with a calculated band mass of 0.42 free-electron masses binds it by roughly 0.072 eV.", "At a charge of −1, it has 2 C at 1.77 Å and 2 S at 2.04 Å, where B had 2 C at 1.65 Å and 2 S at 1.96 Å.", "These energies put the crystal 75 meV per atom above its competing phases of other formulas, so it is taken as level with them, which narrows the chemical potentials' range or fixes them.", "With the Fermi level at the valence-band top, the formation energy is 3.71 eV at a charge of +1. By these runs that charge is never stable, and in a larger cell the defect may not keep it.", "No growth is in equilibrium with so unstable a crystal. Its own atoms' chemical potentials are on average 0.07 eV higher than those that are used, and one element's may be many times that, which would shift the formation energies, but not the levels."]}, "run_times": {"this_property": ["Our DFT code, r²SCAN single point (8 atoms, 128 k-points): 4 s on 4 vCPUs (Intel Xeon).", "Our DFT code, HSE06 single point with band energies (8 atoms, 147 k-points, bands at 1 k-point): 2.6 min on 16 vCPUs (Intel Xeon).", "Our DFT code, r²SCAN single point with band energies (8 atoms, 245 k-points, bands at 4 k-points): 5 s on 4 vCPUs (Intel Xeon).", "Our DFT code, r²SCAN DFPT Γ-point phonons, permittivity and Born charges with their ground state (8 atoms, 200 k-points, 11×11×11 k-mesh for the density and further k-points of its own for the field's response): 18 s on 16 vCPUs (AMD EPYC).", "pydefect, finite-size charge corrections, 13 runs: 2 to 3 s each on 4 vCPUs (AMD EPYC), summing to 28 s.", "Its runs, timed or not, include those on the perfect crystal, and any on an element, but not those behind its hull of competing phases."]}}